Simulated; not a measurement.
{"formula": "BaIrCuGa", "space_group": "R3m", "property": "optical response and colour of a metal", "method": {"name": "r²SCAN", "program": "dft", "known_error": "In our tests on 21 metals, its reflectance near 633 nm missed the measured one by 4 percentage points in the median, but by 19 to 28 in copper, TiN and AuAl₂, and in an earlier test by 38 in VN."}, "notes": ["The spectrum is that of independent particles, without local fields or spin–orbit coupling. The free electrons' damping isn't calculated, but taken as 0.1 eV. The transitions between bands are smeared by 0.1 eV, and their lifetimes, which would smooth peaks and dips, are left out.", "A reflectance is a flat surface's at normal incidence, and the colour is that of its mirror reflection in daylight. They and ε are means over polarisations. The film is free-standing and has that mean ε, and the sunlight is AM1.5G. The sphere is far smaller than the wavelength, and a value for a range is a mean over photon energy.", "r²SCAN puts the filled d bands of Cu too high, so any transitions from them begin too low, in a true metal by some tenths of an eV.", "The lowest plasmon is taken as the first energy at which ε₁ rises through zero with an ε₂ under 2, or under 5 if that zero is sharp. The strongest peak of energy loss can lie far higher. Over 8 eV ε₁ often grazes zero, so the plasmon can be many eV wide, and another zero could have counted. Its energy hasn't been tested against measurement."], "values": {"unscreened_plasma_energy_of_free_electrons_eV": 4.34, "least_unscreened_plasma_energy_over_polarisations_eV": 2.23, "polarisation_of_plasmon_and_onset": "across c", "lowest_plasmon_eV": 11.15, "interband_onset_eV": null, "reflectance_percent": {"450 nm": 50, "550 nm": 51, "633 nm": 55, "650 nm": 55}, "permittivity_at_633_nm": {"ε1": -3.2, "ε2": 13}, "interband_ε2": {"0.5 eV": 40, "0.75 eV": 34, "1 eV": 17, "1.25 eV": 22, "1.5 eV": 18, "2 eV": 13, "3 eV": 7.8, "5 eV": 3.9}, "plasmonic_quality_−ε1/ε2_at_633_nm": 0.24, "colour_CIELAB": {"L*": 77, "a*": 1, "b*": 2, "C*": 2}, "sunlight_absorbed_by_an_opaque_piece_percent": 44, "daylight_through_a_10_nm_film_percent": 35, "width_of_hyperbolic_range_eV": 0.0, "absorption_of_a_small_sphere_in_water_um2_per_um3": {"400 to 700 nm": 20, "700 to 1350 nm": 5.9}, "mean_interband_ε2_from_800_to_2500_nm": 25}, "structure": {"cell": {"a": 4.351, "c": 16.766}, "sites": [["Ba", "3a", 0, 0, 0], ["Ir", "3a", 0, 0, 0.19], ["Cu", "3a", 0, 0, 0.8172], ["Ga", "3a", 0, 0, 0.5146]], "relaxed_in": "r²SCAN", "starting_structure": "a calculated one from the Alexandria database"}, "ground_state": {"method": "r²SCAN", "program": "dft", "energy_above_hull_meV_per_atom": 47, "magnetic_order": "none"}, "notes_on_the_results": {"notes": ["The free electrons' plasma energy is 4.34 eV (5.1 across c and 2.2 along c). The plasmon is given for light polarised across c, where the crystal conducts best. That polarisation's ε₁ first rises through zero at 5.63 eV, but with an ε₂ of 3.2 that is too damped to count as a plasmon. With such a loss a zero counts only if its width is under a fifth of its energy, and this one's width is more than that energy. The lowest zero that is sharp, or has little loss, is the plasmon at 11.15 eV.", "For light polarised across c, the ε₂ of the transitions between bands is already over 1 at 0.3 eV, the lowest energy that is looked at, so no onset is given. A clear window, in which it stays under 1 just above the plasmon, is looked for only where the plasmon lies under 5 eV.", "At 633 nm, by axis, ε is −9.1 + 15i across c and 8.6 + 10i along c. Depending on the polarisation, it reflects 64% across c and 37% along c, a contrast of 27 points.", "The absorption of a small sphere of it in water has no strong, clear peak between 0.5 and 5 eV, but rises to 88 μm² per μm³ by 5 eV. The sphere's plasmon needs ε₁ near −3.5 and a small ε₂.", "From 0.52 eV to 4.11 eV, ε₁ is negative for one polarisation and positive for another, and that is the widest of several such stretches. But to count as hyperbolic it has to be larger in size than ε₂ in both, and no such range is 0.05 eV wide. Within that stretch it comes nearest at 1.68 eV, where ε is −12 + 19i across c and 8.3 + 6.7i along c."]}, "run_times": {"this_property": ["r²SCAN single point with independent-particle optics (4 atoms, 700 k-points, 175-point k-mesh for the optics, 67 bands, k·p interpolation between the k-points): 40 s on 4 vCPUs (AMD EPYC)."]}}